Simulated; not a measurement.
{"formula": "C28H26Cu2N6S4", "space_group": "P-1", "property": "band gap", "method": {"name": "HSE06, without phonons or spin–orbit coupling, but for the values that name the coupling", "program": "dft", "known_error": "In our tests on 80 compounds of Cu or Ag, HSE06 missed the measured gap by 0.35 eV on average, and was usually too narrow."}, "notes": ["Coordinates of k are in the reciprocal axes of the conventional cell."], "structure": {"cell": {"a": 7.885, "b": 8.88, "c": 10.599, "alpha": 102.8, "beta": 95.1, "gamma": 106.43}, "sites": [["N", "2i", 0.0585, 0.3843, 0.0933], ["N", "2i", 0.1446, 0.581, 0.6393], ["N", "2i", 0.2551, 0.1739, 0.2149], ["H", "2i", 0.0109, 0.0581, 0.2611], ["H", "2i", 0.0428, 0.1841, 0.5521], ["H", "2i", 0.1088, 0.9544, 0.0888], ["H", "2i", 0.1089, 0.2646, 0.3487], ["H", "2i", 0.1573, 0.0664, 0.614], ["H", "2i", 0.1836, 0.8542, 0.8665], ["H", "2i", 0.2401, 0.9814, 0.3879], ["H", "2i", 0.3412, 0.1869, 0.4752], ["H", "2i", 0.3218, 0.6235, 0.0578], ["H", "2i", 0.3646, 0.9094, 0.6931], ["H", "2i", 0.3914, 0.5382, 0.828], ["H", "2i", 0.3895, 0.8321, 0.2674], ["H", "2i", 0.4128, 0.3961, 0.3374], ["Cu", "2i", 0.0185, 0.5105, 0.2533], ["C", "2i", 0.067, 0.3464, 0.9811], ["C", "2i", 0.0836, 0.0744, 0.5247], ["C", "2i", 0.1355, 0.1494, 0.3135], ["C", "2i", 0.201, 0.6089, 0.5453], ["C", "2i", 0.2133, 0.0961, 0.4261], ["C", "2i", 0.2202, 0.0637, 0.1004], ["C", "2i", 0.2881, 0.9694, 0.8811], ["C", "2i", 0.3231, 0.0885, 0.0017], ["C", "2i", 0.3899, 0.0001, 0.7858], ["C", "2i", 0.3953, 0.3145, 0.2416], ["C", "2i", 0.4318, 0.7354, 0.0747], ["C", "2i", 0.4655, 0.2376, 0.025], ["C", "2i", 0.4701, 0.8523, 0.1915], ["C", "2i", 0.4991, 0.3489, 0.1491], ["S", "2i", 0.0786, 0.2922, 0.8249], ["S", "2i", 0.2794, 0.6487, 0.4142]], "relaxed_in": "r²SCAN+rVV10", "starting_structure": "a measured one from the Crystallography Open Database"}, "values": {"band_gap_eV": 1.67, "gap_type": "indirect, but nearly direct", "valence_top_at": "zone-boundary point k = (0.5, 0, 0)", "conduction_bottom_at": "zone-boundary point k = (0, 0.5, −0.5)", "least_direct_gap_eV": 1.68, "least_direct_gap_at": "zone-boundary point k = (0, 0.5, 0)", "band_gap_with_spin_orbit_eV": 1.66}, "ground_state": {"method": "r²SCAN+rVV10", "program": "dft", "energy_above_hull_meV_per_atom": 202, "band_gap_eV": 0.64, "magnetic_order": "none"}, "notes_on_the_results": {"notes": ["The gap with spin–orbit coupling is HSE06's, less the 0.01 eV that the coupling takes from the gap in r²SCAN on this structure.", "The remaining notes are on the crystal's structure and ground state.", "Its volume ends 6% smaller than in the measured structure from which it began. The calculation leaves out thermal and zero-point expansion."]}, "run_times": {"this_property": ["HSE06 single point with band energies (66 atoms, 18 k-points, bands at 7 k-points): 60 s on 32 vCPUs (AMD EPYC).", "r²SCAN single point, 2 runs (66 atoms): 15 s (18 k-points) and 33 s (64 k-points) on 16 vCPUs (AMD EPYC).", "r²SCAN single point with band energies, 2 runs (66 atoms, 36 k-points): 40 s (bands at 68 k-points) and 52 s (bands at 139 k-points) on 16 vCPUs (AMD EPYC).", "r²SCAN+SOC single point with band energies (66 atoms, 30 k-points, with a search for the band edges over many further k-points): 51 s on 16 vCPUs (AMD EPYC).", "Together these used 83 vCPU-minutes.", "Of these, the runs added for a study of the band edges with spin–orbit coupling (methods run: r²SCAN, r²SCAN+SOC) used 51 vCPU-minutes.", "A calculation may also rest on runs that weren't added for it."]}}